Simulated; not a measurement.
{"formula": "SrLaON", "space_group": "R3m", "property": "dielectric response", "method": {"name": "r²SCAN perturbation theory, at 0 K", "program": "dft", "known_error": "In our tests against measurements, in r²SCAN, electronic permittivities of main-group and closed-shell compounds were typically 4% too high (65 crystals), and static ones from 20 to 40 were 16% off (20, mostly measured at room temperature)."}, "notes": ["The indices and the reflectance, at normal incidence, hold well below the gap and above the vibrations, and the polarisability is by Clausius and Mossotti's relation. A single permittivity is a mean over directions, and the single index and the reflectance follow from the mean electronic permittivity. The principal indices are listed lowest first, and the birefringence is their spread.", "Tensors have x along a and y in the plane of a and b, and a Born tensor is that of the atom at its site's listed position, with a row for each direction of the field.", "The listed frequencies are harmonic, at Γ and transverse, with each degenerate set given once. Stability away from Γ wasn't calculated.", "The static permittivity is for a cell that keeps its shape, so it leaves out any part from a piezoelectric strain.", "The remaining notes are on the crystal's structure and ground state.", "The gap in r²SCAN is typically 20 to 30% too narrow, by our tests."], "caution": "Some of these results are doubtful; see the notes after them.", "structure": {"cell": {"a": 3.722, "c": 18.144}, "sites": [["Sr", "3a", 0, 0, 0], ["La", "3a", 0, 0, 0.4969], ["O", "3a", 0, 0, 0.2518], ["N", "3a", 0, 0, 0.7624]], "relaxed_in": "r²SCAN", "starting_structure": "a calculated one from the Alexandria database"}, "values": {"static_permittivity": 39.1, "electronic_permittivity": 5.4, "ionic_permittivity": 33.7, "refractive_index": 2.32, "principal_refractive_indices": [2.201, 2.383, 2.383], "birefringence": 0.182, "reflectance_below_the_gap": 0.159, "electronic_polarisability_Å3_per_formula_unit": 10.3, "static_permittivity_tensor": [[45.7, 0, 0], [0, 45.7, 0], [0, 0, 25.8]], "electronic_permittivity_tensor": [[5.68, 0, 0], [0, 5.68, 0], [0, 0, 4.85]], "born_charges_e": [{"site": "Sr", "mean": 2.5, "tensor": [[2.36, 0, 0], [0, 2.36, 0], [0, 0, 2.8]]}, {"site": "La", "mean": 3.92, "tensor": [[4.39, 0, 0], [0, 4.39, 0], [0, 0, 2.97]]}, {"site": "O", "mean": -2.85, "tensor": [[-2.75, 0, 0], [0, -2.75, 0], [0, 0, -3.06]]}, {"site": "N", "mean": -3.57, "tensor": [[-4.0, 0, 0], [0, -4.0, 0], [0, 0, -2.71]]}], "infrared_active_frequencies_cm-1": [87, 167, 190, 226, 284, 470], "permittivity_that_each_adds": [1.38, 23.4, 5.49, 1.44, 1.97, 0.06], "other_optical_frequencies_cm-1": [], "highest_polar_longitudinal_frequency_cm-1": 508}, "ground_state": {"method": "r²SCAN", "program": "dft", "energy_above_hull_meV_per_atom": 29, "magnetic_order": "none"}, "notes_on_the_results": {"notes": ["The k-mesh may be coarse for the vibrations. It wasn't refined further, since a small error in their forces would change the static permittivity by under 4%.", "Of the 33.7 that the ions add to the mean permittivity, 23.4 comes from the vibration at 167 cm⁻¹ (kinetic energy 64% O, 22% N and 10% Sr) and 5.49 from that at 190 cm⁻¹ (40% Sr, 40% O and 17% N). The lowest vibration that adds 0.1 or more is at 87 cm⁻¹ (55% Sr and 41% La), and adds 1.38. The polar vibrations' mean frequency, weighted by what each adds and taken over inverse squares, is 166 cm⁻¹.", "The lowest optical vibration's kinetic energy is 55% Sr and 41% La, and the highest one's 72% N and 26% O."]}, "run_times": {"this_property": ["r²SCAN DFPT Γ-point phonons, permittivity and Born charges with their ground state (4 atoms, 196 k-points, further k-points of its own for the field's response): 45 s on 4 vCPUs (Intel Xeon)."]}}